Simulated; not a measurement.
{"formula": "Y2TiAl3", "space_group": "R-3m", "property": "Bader charges", "method": {"name": "r²SCAN, with Bader's analysis of the density", "program": "our DFT code", "known_error": "In our tests on over 100 crystals, our DFT code's and VASP's mean charges of an element differed by 0.01 e in the median, and by about 0.3 e at most, in perchlorates, where our DFT code's match a calculation with all the electrons."}, "notes": ["A Bader charge is not an oxidation state: in a salt it's usually smaller, and in an alloy it also counts how the atoms share the space.", "Our own script averages the atoms' charges, and gives any maximum of the density on a bond between two like atoms of a non-metal or metalloid to those atoms.", "Electrons between the atoms, as in an electride, count as an atom's unless the density has a maximum there."], "caution": "The crystal's structure or ground state is in some doubt; see the notes after the results.", "values": {"mean_charges_e": {"Y": 1.4, "Ti": 0.55, "Al": -1.12}, "mean_basin_volumes_Å3": {"Y": 17.6, "Ti": 16.1, "Al": 24.8}}, "structure": {"cell": {"a": 5.674, "c": 13.544}, "sites": [["Y", "6c", 0, 0, 0.372], ["Ti", "3a", 0, 0, 0], ["Al", "9d", 0.5, 0, 0.5]], "relaxed_in": "r²SCAN", "starting_structure": "a calculated one from the Alexandria database"}, "ground_state": {"method": "r²SCAN", "program": "our DFT code", "energy_above_hull_meV_per_atom": 0, "magnetic_order": "antiferromagnetic"}, "notes_on_the_results": {"notes": ["The remaining notes are on the crystal's structure and ground state.", "Only some starts reach its moments, and DFT often gives such a metal moments that the real one lacks, so this one's may not be real."]}, "run_times": {"this_property": ["Our DFT code, r²SCAN single point with Bader charges (12 atoms, 392 k-points, spin-polarised): 30 s on 16 vCPUs (AMD EPYC)."]}}